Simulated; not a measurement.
{"formula": "CoTiNbO6", "space_group": "P4_2nm", "property": "band gap", "method": {"name": "HSE06, without phonons or spin–orbit coupling, but for the values that name the coupling", "program": "dft", "known_error": "In our tests on eight compounds of Cr, Fe, Co or Ni without moments, HSE06's gap was always wider than the measured one, by 0.5 to 2.3 eV, about as much as it lay above plain r²SCAN's."}, "notes": ["If this gap lies between the filled and the empty d levels of Co, HSE06 may overstate it, since in pyrite it sets such levels over 1 eV farther apart than GW does (Zhang and Jiang, 2021, Front. Chem. 9, 747972)."], "structure": {"cell": {"a": 4.577, "c": 8.878}, "sites": [["Co", "2a", 0, 0, 0], ["Ti", "2a", 0, 0, 0.3297], ["Nb", "2a", 0, 0, 0.666], ["O", "4c", 0.1908, 0.1908, 0.1644], ["O", "4c", 0.1956, 0.1956, 0.8374], ["O", "4c", 0.2013, 0.2013, 0.5009]], "relaxed_in": "r²SCAN+U (U = 2.3 eV on Co and 1.4 eV on Ti)", "starting_structure": "a calculated one from the Alexandria database"}, "values": {"band_gap_eV": 2.64, "gap_type": "direct", "valence_top_at": "Γ", "conduction_bottom_at": "Γ", "least_direct_gap_eV": 2.64, "band_gap_with_spin_orbit_eV": 2.64}, "ground_state": {"method": "r²SCAN+U", "program": "dft", "energy_above_hull_meV_per_atom": 57, "band_gap_eV": 1.54, "magnetic_order": "none"}, "notes_on_the_results": {"notes": ["Spin–orbit coupling doesn't change the gap in r²SCAN on this structure, and so is taken not to change HSE06's.", "In r²SCAN the coupling makes the gap indirect."]}, "run_times": {"this_property": ["HSE06 single point with band energies (18 atoms, 75 k-points, bands at 8 k-points): 49 s on 16 vCPUs (Intel Xeon).", "r²SCAN single point, 2 runs (18 atoms): 11 s (75 k-points) and 27 s (192 k-points) on 4 vCPUs (Intel Xeon).", "r²SCAN single point with band energies (18 atoms, 128 k-points, bands at 72 k-points): 24 s on 16 vCPUs (Intel Xeon).", "r²SCAN single point with band energies (18 atoms, 128 k-points, bands at 12 k-points): 25 s on 4 vCPUs (Intel Xeon).", "r²SCAN+SOC single point with band energies (18 atoms, 72 k-points, with a search for the band edges over many further k-points): 86 s on 16 vCPUs (Intel Xeon).", "Together these used 47 vCPU-minutes.", "Of these, the runs added for a hybrid functional (methods run: HSE06) used 13 vCPU-minutes.", "Of these, the runs added for a study of the band edges with spin–orbit coupling (methods run: r²SCAN, r²SCAN+SOC) used 34 vCPU-minutes.", "A calculation may also rest on runs that weren't added for it."]}}